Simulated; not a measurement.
{"formula": "Zr2NiRuBi2", "space_group": "I-42d", "property": "band gap", "method": {"name": "HSE06, without phonons or spin–orbit coupling, but for the values that name the coupling", "program": "dft", "known_error": "In our tests on eight compounds of Cr, Fe, Co or Ni without moments, HSE06's gap was always wider than the measured one, by 0.5 to 2.3 eV, about as much as it lay above plain r²SCAN's."}, "notes": ["In our tests on eight semiconductors of Ru or Ir, HSE06's gaps were 0.3 eV wider than measured on average, and r²SCAN's were the nearer in six.", "HSE06's band edges were sought on its k-mesh, at points where the ground state's bands lie at or near their edges, and where its own levels pointed to a narrower gap. So a place that symmetry doesn't fix is usually taken from those bands, and is only rough.", "The change that spin–orbit coupling makes to the gap is from HSE06 made self-consistent with it.", "Coordinates of k are in the reciprocal axes of the conventional cell."], "values": {"band_gap_eV": 0.69, "gap_type": "indirect", "valence_top_at": "Γ", "conduction_bottom_at": "near k = (0, 0, 0.72)", "least_direct_gap_eV": 0.98, "least_direct_gap_at": "Γ", "band_gap_with_spin_orbit_eV": 0.66, "least_direct_gap_with_spin_orbit_eV": 0.94}, "structure": {"cell": {"a": 6.333, "c": 12.638}, "sites": [["Zr", "8d", 0.2538, 0.25, 0.125], ["Ni", "4a", 0, 0, 0], ["Ru", "4b", 0, 0, 0.5], ["Bi", "8d", 0.7592, 0.25, 0.125]], "relaxed_in": "r²SCAN", "starting_structure": "a calculated one from the Open Quantum Materials Database"}, "ground_state": {"method": "r²SCAN", "program": "dft", "energy_above_hull_meV_per_atom": 0, "band_gap_eV": 0.54, "band_gap_with_spin_orbit_eV": 0.53, "magnetic_order": "none"}, "notes_on_the_results": {"notes": ["The coupling changes the ground state's gap, and its direct gaps on average, by so little that the bands are taken not to be inverted by it."]}, "run_times": {"this_property": ["HSE06 single point with band energies, 2 runs (12 atoms): 37 s (32 k-points, bands at 3 k-points) and 78 s (75 k-points, bands at 5 k-points) on 16 vCPUs (AMD EPYC).", "HSE06+SOC single point with band energies (12 atoms, 75 k-points, bands at 1 k-point): 5.0 min on 32 vCPUs (AMD EPYC).", "Together these used 3.2 vCPU-hours."]}}